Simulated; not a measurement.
{"formula": "FeCu8", "space_group": "I4/mmm", "property": "magnetic ground state among collinear orders", "method": {"name": "r²SCAN", "program": "dft", "known_error": "On metals of V to Ni other than oxides and halides in our tests, it told rightly whether a magnet has a net moment or is an antiferromagnet in 82 of 96, made strong magnets' net moments 14% too large on average, and gave moments to 13 of 22 that have no magnetic order. Its competing phases and elements may have used any of our builds. Put on one zero, their energies agreed within 0.13 meV per atom in nine of ten, but about one magnetic run in fifty ended in another state."}, "notes": ["The moments are spins alone, and a site's is that within a sphere whose radius is about 0.4 of its atom's shortest bond.", "A label such as Cu1 counts that element's sites, in the structure's order.", "r²SCAN puts the magnetic metals Cr, Fe and Co too low in energy beside many of their compounds, so one that has been made can seem unstable, most of all where that element is among its competing phases.", "Plain r²SCAN's moments in the antiferromagnetic metals that we tested were about right where the measured ones are large, but 1 to 2 μB too high where those are about 2 μB or less. Plain r²SCAN also gives moments, small or large, to many metals that have no magnetic order."], "caution": "Some of these results are doubtful; see the notes after them.", "structure": {"cell": {"a": 7.646, "c": 3.568}, "sites": [["Fe", "2a", 0, 0, 0], ["Cu", "8h", 0.3329, 0.3329, 0], ["Cu", "8i", 0.3335, 0, 0]], "relaxed_in": "r²SCAN", "starting_structure": "a calculated one from the Alexandria database"}, "values": {"magnetic_order": "antiferromagnetic", "kind_of_order_is_decided_in_this_method": true, "net_moment_μB_per_formula_unit": 0.0, "site_moments_μB": {"Fe": [3.05, -3.05], "Cu1": [0.04, -0.04]}, "list_of_orders": [{"order": "spins opposed in none of the Fe–Fe pairs at 3.56 Å and half at 5.70 Å", "energy_meV_per_magnetic_atom": -55}, {"order": "the ground state's order (spins opposed in none of the Fe–Fe pairs at 3.56 Å and all at 5.70 Å)", "energy_meV_per_magnetic_atom": -54}, {"order": "spins opposed in half of the Fe–Fe pairs at 3.56 Å and 1/4 at 5.70 Å", "energy_meV_per_magnetic_atom": -23}, {"order": "spins opposed in all of the Fe–Fe pairs at 3.56 Å and half at 5.70 Å", "energy_meV_per_magnetic_atom": -22}, {"order": "parallel spins", "energy_meV_per_magnetic_atom": 0}]}, "ground_state": {"method": "r²SCAN", "program": "dft", "energy_above_hull_meV_per_atom": 78}, "notes_on_the_results": {"notes": ["By their coarse meshes of k-points, the list's energies can be several meV off.", "Spins are parallel out to 3.57 Å, and opposed in all of the Fe–Fe pairs at 5.69 Å and in none at 7.14 Å. The spins form alternating (100) layers, 3.8 Å apart.", "This is the lowest state found from seven collinear starts. The list's distances and energies, per Fe, are from rougher runs with fewer k-points, on the structure relaxed from parallel spins. With the two compared states relaxed and with the full k-points, this state lies 67 meV per Fe below parallel spins. The order that is lowest in the list ends 1.6 meV per Fe above this one. The list leaves out further states, from +1.8 up."]}}